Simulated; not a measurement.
{"formula": "RuIrGe2", "space_group": "Pmc2_1", "property": "plasma frequency and Fermi velocity", "method": {"name": "r²SCAN", "program": "The DFT code and BoltzTraP2 26.3.1", "known_error": "In our tests on 28 metals, its plasma frequencies missed the measured ones by 13% in the median and were mostly too high, most of all in the magnets Fe and FeSn, at 1.7 and 2.6 times the measured."}, "notes": ["BoltzTraP2 interpolated the bands from 288 irreducible k-points. The sums over the Fermi surface are at 300 K, without spin–orbit coupling. The plasma frequency is Drude's, unscreened. All electrons are taken to have one mean free path λ, which isn't calculated. Correlations that make electrons heavier are left out."], "structure": {"cell": {"a": 3.082, "b": 6.565, "c": 5.889}, "sites": [["Ru", "2a", 0, 0.046, 0], ["Ir", "2b", 0.5, 0.4533, 0.0068], ["Ge", "2a", 0, 0.2986, 0.3119], ["Ge", "2b", 0.5, 0.1883, 0.7009]], "relaxed_in": "r²SCAN", "starting_structure": "a calculated one from the Open Quantum Materials Database"}, "values": {"plasma_frequency_eV": 2.88, "rms_fermi_velocity_1e5_m_per_s": 4.02, "resistivity_times_mean_free_path_1e-16_ohm_m2": 24.6, "lowest_plasma_frequency_eV": 2.44, "highest_plasma_frequency_eV": 3.58, "resistivity_times_mean_free_path_along_best_axis_1e-16_ohm_m2": 15.6, "resistivity_times_mean_free_path_along_worst_axis_1e-16_ohm_m2": 37.2}, "ground_state": {"method": "r²SCAN", "program": "dft", "energy_above_hull_meV_per_atom": 25, "magnetic_order": "none"}, "notes_on_the_results": {"notes": ["The plasma frequency is 3.58 eV along a, 2.48 along c and 2.44 along b, with a root mean square of 2.88. On their own k-mesh, these sums have 0.29 states per eV and atom at the Fermi level.", "The resistivity times λ is 15.6 × 10⁻¹⁶ Ω m² along a, 32.7 along c and 37.2 along b, with a harmonic mean of 24.6."]}, "run_times": {"this_property": ["r²SCAN single point with band energies (8 atoms, 360 k-points, bands at 117 k-points): 27 s on 4 vCPUs (AMD EPYC).", "r²SCAN single point with band energies, 2 runs (8 atoms, 360 k-points): 12 s (bands at 288 k-points) and 16 s (bands at 320 k-points) on 16 vCPUs (AMD EPYC).", "BoltzTraP2, band interpolation and Boltzmann transport, 2 runs (8 atoms, 6 bands): 3 s (117 irreducible k-points) and 3 s (288 irreducible k-points) on 4 vCPUs (AMD EPYC).", "Together these used 9.7 vCPU-minutes."]}}